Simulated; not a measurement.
{"formula": "RuO2", "space_group": "Pa-3", "property": "the elastic constants, and the bulk, shear and Young's moduli", "method": {"name": "small strains, starting from the crystal as relaxed in BLYP", "program": "our DFT code", "run_in": "BLYP", "as_run": ["Our DFT code strained the relaxed crystal, in BLYP."], "in_general": "The cell is strained slightly along each independent direction, its atoms are relaxed, and the elastic constants are read from the stresses, in the ground state's own method and magnetic order. The moduli are Hill's means for a dense polycrystal at 0 K. They say how a perfect crystal gives at first, and nothing of when it yields or breaks. Our DFT code, VASP or ABINIT gives the forces and stresses, and our own scripts fit the constants to them. Outside our DFT code they also relax the atoms, and they correct VASP's stress for its cutoff."}, "notes": ["Our DFT code strained the relaxed crystal, in BLYP."], "values": {"bulk_modulus_in_GPa": 255, "shear_modulus_in_GPa": 142, "Young's_modulus_in_GPa": 358}, "structure": {"cell": {"a": 4.937}, "sites": [["Ru", "4a", 0, 0, 0], ["O", "8c", 0.3501, 0.3501, 0.3501]], "relaxed_in": "BLYP", "starting_structure": "a calculated one from the Materials Project"}, "notes_on_the_results": {"notes": ["Elastic constants in GPa (atoms relaxed under strains of about 2%): C₁₁ = 429, C₁₂ = 167, C₄₄ = 149.", "A polycrystal, by Hill's mean: bulk modulus 255 GPa, shear modulus 142 GPa, Young's modulus 358 GPa, Poisson's ratio 0.27."]}, "run_times": {"this_calculation": ["Our DFT code, BLYP relaxation in a fixed cell for the elastic constants, 2 runs (12 atoms, 14×14×14 k-mesh): 58 s (4 steps) and 70 s (5 steps) on 16 vCPUs (AMD EPYC)."]}}